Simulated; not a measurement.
{"material": "amorphous SiO₂/largely crystalline HfO₂ with an oxide layer of 75% Tc and 25% Be", "family": "dipole layers between amorphous silica and largely crystalline hafnia", "design": {"dopant": "Be", "codopant": "Tc", "share": 75}, "added_cations_1e14_per_cm2": {"Be": 1.81, "Tc": 5.44}, "method": "Learned potentials made this structure. NEP89 quenched the two films, and PET-MAD relaxed them, and then, with every mass set to 25 u, melted the middle of the stack at 5000 K, held it at 3200 K for 4.5 ps, cooled it to 1400 K in 9 ps and then to 100 K, and relaxed it. r²SCAN at 500 eV (PAW, Γ point, dipole correction) then relaxed it for up to 12 steps, towards 0.12 eV/Å. Atoms tagged 0 stayed where the potentials put them, and those tagged 2 moved as one body. The undoped stacks' and crystalline oxides' values were calculated beforehand in the DFT code, with the same PAW files. A threshold shift is the vacuum step of a blank, which is the same stack with a layer of HfO₂, less this stack's. In trials with Tc alone, no chain of bonds joined the silica to the hafnia in 8 of 11 cells. The shift of such a cell is that of two separate faces with the oxide between them, and not of a bonded gate stack.", "check_against_measurements": "This method missed its check: for six elements, differences between mean shifts were 0.32 V off, where 0.25 was allowed and predicting no change gives 0.44. That supports a large change's direction, and not its size. The other quantities are unchecked. No measured shift was compared for Be. No measured shift was compared for Tc.", "limits": "There is no silicon channel, gate metal or fixed charge, and the layer was put at the interface by hand. The potentials have no explicit long-range electrostatics. PET-MAD's energies favour large dipoles more than r²SCAN's do, so it probably exaggerates differences between layers. The slab's free faces can set its gap. The melt's height is fixed by an assumed volume for each oxide, which the added thickness mostly repeats.", "note": "This is one small glass. Its step scatters from glass to glass by 0.6 to 1.2 V, depending on the layer, so only the mean of many is a prediction. A state's shares are as the DFT code divides it among the atoms, and another division would give other shares.", "zero_of_the_shifts": "The blank only adds HfO₂ to HfO₂, which should shift nothing, yet its vacuum step lies 0.26 ± 0.05 V from that of the stack with no layer, for an unknown cause. So the zero of these shifts is unsure by about that much, and those from the blank were mostly more negative than the measured ones.", "left_out_of_the_mean_because": "the gap was under 0.2 eV", "r2SCAN": {"vacuum_step_hafnia_less_silica_eV": -1.051, "slab_gap_eV": 0.002, "highest_filled_state_shares": {"Si": 0.0, "O": 0.43, "Hf": 0.04, "Tc": 0.54, "Be": 0.0}, "lowest_empty_state_shares": {"Si": 0.02, "O": 0.44, "Hf": 0.0, "Tc": 0.53, "Be": 0.0}, "threshold_shift_V": -1.031, "largest_force_left_eV_per_angstrom": 0.3, "dopants": {"Be": {"effective_coordination_number": 3.2, "oxygen_bond_angstrom": 1.616, "share_of_its_oxygens_on_Si": 0.29, "share_of_its_oxygens_on_Hf": 0.57}, "Tc": {"effective_coordination_number": 3.89, "oxygen_bond_angstrom": 1.736, "share_of_its_oxygens_on_Si": 0.24, "share_of_its_oxygens_on_Hf": 0.32}}, "Si_O_Si_bridges": 42, "oxygens_on_one_Si": 12, "O_O_bonds": 1}, "structure_from_the_learned_potentials": {"cell_angstrom": [10.5, 10.5, 31.0], "elements": "Si Si Si O O Si O Si O O O O O Si O Si O Si O O O Si O O Si O O O O O Si Si Si O Si Si O Si O O O O Si O Si O O O O O Si Si O O O Si Si O O O Si O O Si O O O O O O O O Hf O O O Hf O O O O O O O O O O O Hf Hf O O O O Hf O Hf Hf Hf Hf Hf O O O O Hf O Hf O Hf Hf O O O O Hf O O Hf O Hf Hf Hf O O Hf Hf O Hf Hf O O O O Hf O O O O O O O O O O O O O O Tc Be Tc O O Tc O O O O Tc Tc O O O O O O O Tc O Be O O O O", "tags": "1000001001111010101000100000111111001100000110100011111111101111011010001222122122122221111112211121212112121222112111222112211122122121112212211111111111111111111111111111111", "positions_angstrom": [[4.418, 5.613, 12.98], [4.351, 6.326, 8.737], [2.448, 8.462, 7.888], [2.838, 4.144, 6.048], [7.627, 9.33, 5.191], [5.653, 1.527, 7.638], [5.306, 0.535, 8.872], [7.677, 0.293, 5.885], [6.146, 0.677, 6.318], [0.701, 4.821, 13.027], [10.039, 7.956, 10.458], [3.744, 6.435, 10.249], [4.211, 7.161, 12.583], [7.079, 5.138, 5.991], [4.364, 5.655, 14.648], [1.261, 4.443, 6.298], [1.593, 4.071, 10.525], [0.442, 7.311, 6.239], [4.328, 8.961, 10.54], [1.574, 8.473, 6.505], [0.241, 3.421, 5.497], [9.214, 2.897, 5.813], [8.908, 5.346, 12.042], [8.537, 1.519, 5.154], [8.112, 7.9, 5.821], [5.745, 7.101, 8.579], [7.882, 7.853, 7.442], [10.353, 6.924, 7.69], [0.575, 10.363, 10.996], [1.992, 8.166, 11.718], [0.038, 8.12, 8.914], [0.049, 0.537, 9.62], [8.507, 4.937, 10.54], [9.666, 4.133, 9.762], [7.291, 6.694, 8.431], [4.309, 4.074, 6.727], [6.123, 9.749, 17.137], [0.48, 8.808, 11.554], [3.362, 9.729, 8.236], [4.557, 2.524, 7.039], [8.149, 4.062, 5.429], [8.451, 0.153, 7.303], [8.473, 1.536, 8.171], [10.47, 9.753, 8.562], [4.065, 10.286, 9.588], [7.405, 5.312, 7.582], [1.623, 8.072, 9.204], [3.285, 7.091, 7.803], [7.002, 2.208, 8.241], [9.685, 7.836, 5.386], [3.494, 7.745, 11.22], [9.743, 5.425, 13.411], [8.035, 6.319, 9.806], [1.673, 2.48, 12.624], [10.207, 8.836, 12.939], [5.087, 8.52, 17.162], [6.312, 3.525, 11.943], [9.023, 1.124, 9.636], [7.271, 3.905, 10.714], [4.376, 4.826, 8.161], [1.779, 4.065, 12.115], [5.81, 4.929, 12.608], [0.837, 1.941, 9.22], [0.625, 3.585, 9.281], [0.984, 4.418, 7.918], [3.353, 0.837, 10.541], [5.152, 2.583, 11.505], [9.368, 2.627, 7.411], [3.999, 8.572, 18.331], [7.318, 6.586, 5.256], [1.026, 5.926, 5.66], [5.529, 4.662, 5.801], [1.451, 10.055, 21.77], [3.88, 6.458, 24.023], [6.367, 1.211, 25.782], [3.88, 9.957, 24.025], [9.049, 1.561, 20.683], [6.41, 6.458, 23.826], [1.162, 6.454, 23.847], [5.896, 7.117, 17.189], [6.366, 4.709, 25.78], [3.568, 1.204, 25.843], [3.382, 3.005, 20.366], [8.807, 8.205, 25.846], [1.122, 4.704, 25.803], [6.367, 8.214, 25.776], [9.136, 2.951, 24.031], [8.683, 9.945, 20.417], [7.562, 9.901, 18.509], [6.582, 6.604, 21.814], [1.014, 8.217, 17.183], [10.425, 4.499, 22.172], [2.604, 4.818, 21.889], [6.409, 9.965, 23.822], [2.419, 6.455, 25.426], [7.319, 7.505, 13.518], [1.57, 6.578, 21.696], [4.173, 8.337, 20.298], [10.254, 1.202, 24.326], [7.318, 3.276, 18.632], [7.66, 9.956, 25.41], [5.329, 8.264, 22.134], [1.164, 9.956, 23.845], [2.531, 1.279, 21.937], [7.636, 1.273, 21.935], [2.418, 2.953, 25.426], [0.5, 2.409, 20.068], [10.251, 4.702, 24.328], [0.121, 8.273, 22.152], [7.66, 6.455, 25.413], [2.419, 9.955, 25.427], [9.136, 9.953, 24.029], [5.114, 0.956, 22.006], [8.003, 1.36, 18.818], [6.411, 2.954, 23.823], [1.5, 3.116, 21.74], [5.769, 4.438, 19.112], [5.369, 1.749, 19.41], [7.659, 2.952, 25.412], [3.567, 8.205, 25.842], [4.998, 4.707, 24.307], [4.212, 4.965, 20.434], [7.052, 6.308, 18.571], [1.164, 2.949, 23.844], [3.882, 2.956, 24.027], [9.287, 7.855, 20.58], [6.954, 9.927, 21.787], [5.317, 4.972, 22.055], [4.997, 8.209, 24.304], [4.999, 1.207, 24.306], [8.276, 7.982, 18.706], [1.123, 8.206, 25.803], [8.806, 4.702, 25.844], [0.102, 6.299, 20.359], [10.252, 8.205, 24.328], [8.034, 6.155, 20.507], [10.467, 1.049, 22.123], [6.101, 9.57, 19.966], [1.123, 1.206, 25.803], [8.809, 1.201, 25.845], [0.672, 3.853, 19.84], [9.137, 6.454, 24.034], [3.566, 4.706, 25.841], [2.93, 6.052, 17.006], [0.722, 9.376, 19.805], [4.129, 8.394, 15.769], [9.621, 10.202, 17.651], [3.324, 10.375, 20.088], [9.728, 6.754, 14.206], [3.286, 6.798, 15.559], [4.185, 1.48, 11.592], [8.189, 2.745, 14.689], [7.177, 2.76, 13.181], [7.933, 8.151, 22.081], [0.729, 9.654, 18.005], [7.36, 2.728, 16.201], [7.966, 10.033, 13.458], [2.645, 8.41, 21.75], [1.902, 7.034, 14.685], [2.445, 1.403, 13.877], [4.16, 1.359, 20.584], [1.839, 0.313, 17.53], [3.946, 0.921, 13.151], [5.528, 6.759, 20.039], [1.55, 0.049, 14.263], [9.056, 4.296, 14.493], [8.049, 4.848, 17.762], [8.652, 8.693, 15.649], [8.587, 8.532, 13.963], [3.038, 6.577, 20.158], [9.908, 4.68, 20.625], [8.575, 3.527, 20.179], [9.372, 1.575, 14.649], [3.219, 4.639, 12.528], [2.746, 2.271, 15.276]]}, "structure_after_r2SCAN": {"cell_angstrom": [10.5, 10.5, 31.0], "elements": "Si Si Si O O Si O Si O O O O O Si O Si O Si O O O Si O O Si O O O O O Si Si Si O Si Si O Si O O O O Si O Si O O O O O Si Si O O O Si Si O O O Si O O Si O O O O O O O O Hf O O O Hf O O O O O O O O O O O Hf Hf O O O O Hf O Hf Hf Hf Hf Hf O O O O Hf O Hf O Hf Hf O O O O Hf O O Hf O Hf Hf Hf O O Hf Hf O Hf Hf O O O O Hf O O O O O O O O O O O O O O Tc Be Tc O O Tc O O O O Tc Tc O O O O O O O Tc O Be O O O O", "tags": "1000001001111010101000100000111111001100000110100011111111101111011010001222122122122221111112211121212112121222112111222112211122122121112212211111111111111111111111111111111", "positions_angstrom": [[4.466, 5.704, 12.982], [4.351, 6.326, 8.737], [2.448, 8.462, 7.888], [2.838, 4.144, 6.048], [7.627, 9.33, 5.191], [5.653, 1.527, 7.638], [5.319, 0.538, 8.866], [7.677, 0.293, 5.885], [6.146, 0.677, 6.318], [0.744, 5.327, 12.831], [10.061, 7.959, 10.465], [3.777, 6.472, 10.258], [4.259, 7.255, 12.585], [7.079, 5.138, 5.991], [4.486, 5.814, 14.652], [1.261, 4.443, 6.298], [1.643, 4.167, 10.497], [0.442, 7.311, 6.239], [4.38, 9.011, 10.531], [1.574, 8.473, 6.505], [0.241, 3.421, 5.497], [9.214, 2.897, 5.813], [8.826, 5.387, 12.05], [8.537, 1.519, 5.154], [8.112, 7.9, 5.821], [5.745, 7.101, 8.579], [7.882, 7.853, 7.442], [10.353, 6.924, 7.69], [0.535, 10.376, 11.039], [2.053, 8.228, 11.668], [0.039, 8.134, 8.92], [0.033, 0.555, 9.658], [8.485, 4.949, 10.546], [9.682, 4.163, 9.804], [7.291, 6.694, 8.431], [4.309, 4.074, 6.727], [6.49, 10.239, 16.798], [0.513, 8.804, 11.567], [3.362, 9.729, 8.236], [4.557, 2.524, 7.039], [8.149, 4.062, 5.429], [8.451, 0.153, 7.303], [8.473, 1.536, 8.171], [10.468, 9.773, 8.588], [4.071, 10.31, 9.574], [7.405, 5.312, 7.582], [1.622, 8.072, 9.192], [3.285, 7.091, 7.803], [7.002, 2.208, 8.241], [9.685, 7.836, 5.386], [3.546, 7.8, 11.209], [9.718, 5.531, 13.38], [8.039, 6.333, 9.798], [1.444, 2.825, 12.733], [10.363, 8.672, 12.999], [5.46, 9.006, 16.864], [6.311, 3.558, 11.943], [9.008, 1.134, 9.641], [7.252, 3.91, 10.681], [4.376, 4.826, 8.161], [1.755, 4.35, 12.085], [5.818, 4.998, 12.545], [0.823, 1.976, 9.287], [0.635, 3.622, 9.306], [0.984, 4.418, 7.918], [3.331, 0.876, 10.486], [5.128, 2.608, 11.554], [9.368, 2.627, 7.411], [4.397, 9.15, 18.049], [7.318, 6.586, 5.256], [1.026, 5.926, 5.66], [5.529, 4.662, 5.801], [1.964, 10.656, 21.464], [4.369, 7.048, 23.707], [6.856, 1.802, 25.466], [4.369, 10.548, 23.709], [9.529, 2.104, 20.329], [6.899, 7.048, 23.509], [1.652, 7.044, 23.53], [6.25, 7.599, 16.919], [6.856, 5.3, 25.464], [4.057, 1.794, 25.527], [3.829, 3.596, 20.056], [9.296, 8.796, 25.53], [1.611, 5.295, 25.486], [6.856, 8.805, 25.459], [9.626, 3.541, 23.715], [9.131, 10.5, 20.061], [7.963, 10.424, 18.158], [7.04, 7.184, 21.496], [1.624, 8.871, 16.872], [10.893, 5.094, 21.854], [3.06, 5.403, 21.616], [6.898, 10.555, 23.505], [2.908, 7.045, 25.11], [7.166, 7.789, 13.759], [2.009, 7.156, 21.382], [4.616, 8.926, 20.019], [10.744, 1.793, 24.01], [7.666, 3.773, 18.381], [8.149, 10.546, 25.094], [5.792, 8.858, 21.83], [1.653, 10.546, 23.529], [3.018, 1.9, 21.683], [8.139, 1.841, 21.613], [2.908, 3.544, 25.109], [0.963, 2.989, 19.739], [10.741, 5.293, 24.012], [0.58, 8.857, 21.826], [8.149, 7.046, 25.096], [2.908, 10.545, 25.11], [9.625, 10.544, 23.713], [5.601, 1.469, 21.725], [8.446, 1.872, 18.465], [6.901, 3.544, 23.507], [1.973, 3.7, 21.418], [6.19, 5.053, 18.845], [5.876, 2.391, 19.155], [8.149, 3.542, 25.096], [4.056, 8.795, 25.526], [5.487, 5.298, 23.99], [4.652, 5.54, 20.156], [7.473, 6.813, 18.271], [1.653, 3.54, 23.528], [4.372, 3.547, 23.711], [9.728, 8.427, 20.26], [7.411, 10.525, 21.462], [5.776, 5.558, 21.759], [5.486, 8.799, 23.988], [5.488, 1.798, 23.99], [8.679, 8.524, 18.405], [1.612, 8.797, 25.487], [9.295, 5.292, 25.528], [0.548, 6.88, 20.032], [10.742, 8.796, 24.012], [8.489, 6.695, 20.204], [10.953, 1.62, 21.787], [6.537, 10.151, 19.64], [1.612, 1.797, 25.487], [9.298, 1.792, 25.528], [1.134, 4.44, 19.519], [9.626, 7.045, 23.718], [4.055, 5.297, 25.525], [3.27, 6.583, 16.997], [1.18, 9.944, 19.485], [4.432, 8.749, 15.506], [10.114, 10.735, 17.329], [3.724, 10.928, 19.9], [9.452, 6.776, 14.277], [3.563, 7.158, 15.464], [4.105, 1.552, 11.565], [8.211, 2.866, 14.705], [7.171, 2.868, 13.193], [8.381, 8.734, 21.753], [1.228, 10.27, 17.71], [7.351, 3.235, 16.164], [8.236, 10.041, 13.066], [3.101, 8.974, 21.486], [2.113, 7.286, 14.671], [2.323, 1.787, 13.936], [4.636, 1.942, 20.314], [2.29, 1.009, 17.34], [3.646, 1.057, 13.087], [5.975, 7.357, 19.75], [1.357, 0.602, 14.605], [9.419, 4.178, 14.331], [8.431, 5.328, 17.482], [8.775, 9.135, 15.542], [8.612, 8.639, 13.933], [3.482, 7.161, 19.875], [10.368, 5.248, 20.31], [9.02, 4.045, 19.877], [9.119, 1.479, 14.749], [3.23, 4.751, 12.57], [2.93, 2.758, 15.156]]}, "run_times": ["melt and quench of 2 cells with the learned potential PET-MAD, 64 runs (175 atoms): 2,237 to 7,540 s each on 4 vCPUs (AMD EPYC, Intel Xeon).", "r²SCAN relaxation, 126 runs (175 atoms): 213 to 1,659 s each on 16 vCPUs (AMD EPYC, Intel Xeon).", "HSE06 single point, 3 runs (175 atoms): 982 to 1,616 s each on 16 vCPUs (AMD EPYC, Intel Xeon)."]}